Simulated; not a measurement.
{"property": "adsorption energy", "adsorbate": "pyrrole", "adsorbate_name": "pyrrole", "adsorbate_formula": "C4H5N", "surface": "dried amorphous SiO₂, with strained, exposed Si and 1.4 free OH per nm²", "series": ["Adsorption of aromatic rings on dried amorphous SiO₂, with strained, exposed Si and 1.4 free OH per nm², changing the ring", "Adsorption of pyrrole on amorphous SiO₂, changing how the surface is ended"], "definition": "The energy of the slab with one adsorbate, less those of the relaxed clean slab and the free adsorbate, so that a negative one means binding. It has no zero-point, thermal or spin–orbit term.", "method": "Plane-wave PAW DFT, with a dipole correction and Gaussian smearing of 0.01 eV, extrapolated to none. r²SCAN+rVV10 relaxed the slabs at a cutoff of 570 eV with the Γ point. rev-vdW-DF2, RPBE-D3, HSE06-D3 and ωB97M-V are self-consistent single points on those structures, at 510 eV (570 for ωB97M-V). D3 is the dftd3 library's, with zero damping for RPBE and Becke–Johnson damping for HSE06. The free adsorbate is in a box, at Γ, relaxed from a conformer that the learned potential OrbMol chose. The DFT code's cutoffs are the middle of a smooth edge, and its single points have its search for lower electronic states. The slab's runs have no spin, and that with the adsorbate was tested for a magnetic state.", "slab": "The slab was cut from a glass that the learned potential PET-MAD-S 1.6 quenched from the melt, and that r²SCAN+rVV10 relaxed to zero stress. Its lower part is held, and the cut bonds there are capped with H or OH. That potential chose which silanols to condense, and annealed the top, and r²SCAN+rVV10 then chose among several forms. Its cell has 58 O, 29 Si and 8 H, and one adsorbate on one side, which is 0.69 per nm².", "search": "The learned potential PET-MAD with D3 and another learned potential proposed poses from 240 starts and 64 further moves. DFT took a few steps in 10 trials, and went on to relax 4. The search was for the whole molecule, and didn't look for its reactions, whose products may lie much lower. Starts were put in contact, so a barrier may lie between the gas and a structure here.", "known_errors": "Against 14 measured energies of small molecules on hydroxylated silica, r²SCAN+rVV10 failed our check. It missed them by 0.51 eV on average (95% of their mean), mostly binding too strongly, and changes between like cases by 0.30 eV (326%). The other methods' errors in the energies were 83% in rev-vdW-DF2, 78% in RPBE-D3, 101% in HSE06-D3 and 93% in ωB97M-V. All but one of those cases set a powder against the best site of a small patch of glass, which has deep hollows and strained Si. They leave out additions across a Si–O bond, by a rule made after the first results. On quartz, the one crystal, r²SCAN+rVV10's error was 5%. In 76 adsorptions of molecules on silicon and, less often, its oxide and nitride, mostly weak ones, the mean differences from our values corrected to CCSD(T) were 8% (0.05 eV) for r²SCAN+rVV10, 10% for rev-vdW-DF2, 12% for ωB97M-V, 15% for RPBE-D3 and 17% for HSE06-D3. In 70 random cases, two searches that were at least as thorough as this one differed by over 0.05 eV in five (by up to 1.2 eV, or about 50%), and in a sixth only one of them found a minimum with the molecule whole. So a lower structure is missed in a few per cent or more. In 25 cases, 1.3 to 2 times the area moved the energy by 0.02 eV on average (1%), and 0.19 at most. In 27 cases on nine crystalline faces, a slab half as thick again moved it by 0.01 eV on average (1%) and 0.08 at most, but on rutile TiO₂(110) the thickness moved it by up to 0.3 eV (12%). ", "notes": ["This is one patch of 1.5 nm² of one glass, whose sites differ from each other and from other patches'. It has strained small rings, and hollows about 5 Å deep. Its two silanols are a vicinal pair, with no hydrogen bond. One top Si is strongly flattened, and may be unusually reactive.", "The energies here count from a higher, metastable form."], "in_r²SCAN+rVV10": {"geometry": {"about": "A bond here is a distance within 0.4 Å of the sum of two covalent radii, or 0.3 Å with H.", "binding": "1 of its C is bonded to 1 Si of the surface.", "bonds_to_the_surface": {"adsorbate C (which had bonds to 1 C, 1 H and 1 N) to surface Si (which had bonds to 4 O)": {"ang": [2.05], "bond_index_ICOBI": [0.48]}}, "height_of_its_lowest_C_over_the_outermost_O_ang": 0.5, "its_most_changed_bonds_free_and_adsorbed_ang": {"C–C": [[1.375, 1.438], [1.418, 1.372], [1.374, 1.413]], "C–N": [[1.369, 1.427], [1.369, 1.317]], "C–H": [[1.077, 1.09], [1.077, 1.08], [1.078, 1.08], [1.078, 1.078]]}, "angles_free_and_adsorbed_deg": {"at its bonded C": [[107.6, 121.1, 131.3], [103.5, 115.1, 120.0]]}, "largest_move_in_the_slab_but_for_H_ang": {"O": 0.4}, "shortest_distance_to_its_periodic_images_ang": 7.95}, "parts_of_the_energy_eV": {"straining_the_slab": 1.26, "straining_the_adsorbate": 0.58, "joining_the_two_in_those_shapes": -2.73}, "rVV10's_term_within_the_whole_eV": -0.31, "bader_charges_e": {"net_on_the_adsorbate's_atoms": 0.14, "at_its_closest_bonds_before_and_after": {"adsorbate C (which had bonds to 1 C, 1 H and 1 N)": [0.39, -0.07], "surface Si (which had bonds to 4 O)": [3.31, 3.27]}}, "dipole_of_the_free_adsorbate_debye": 1.89, "shift_of_the_vacuum_level_on_adsorption_eV": -0.94, "other_relaxed_structures": [{"binding": "1 of its C is bonded to 1 Si of the surface. It donates 1 hydrogen bond.", "closest_bonds": ["adsorbate C (which had bonds to 2 C and 1 H) to surface Si (which had bonds to 4 O), 2.15 Å"], "energy_from_the_same_zero_eV": -0.85}, {"binding": "No atom of it is within bonding distance of the surface. It donates 1 hydrogen bond.", "energy_from_the_same_zero_eV": -0.79}, {"binding": "Its N is bonded to 1 Si of the surface.", "closest_bonds": ["adsorbate N (which had bonds to 2 C and 1 H) to surface Si (which had bonds to 4 O), 1.99 Å"], "energy_from_the_same_zero_eV": -0.75}], "structure": {"about": "In Å, from the slab's nearest atom, with z along the outward normal.", "cell_ang": [[12.048, 0.0, 0.0], [-0.184, 12.041, 0.0], [0.0, 0.0, 31.0]], "adsorbate": ["C 3.20 -0.21 1.91", "C 2.01 -0.88 1.98", "C 0.93 0.05 1.83", "N 1.58 1.32 1.83", "C 2.89 1.17 1.79", "H 4.20 -0.62 1.91", "H 1.87 -1.95 2.06", "H 0.05 -0.02 2.48", "H 1.09 2.18 1.61", "H 3.54 2.01 1.64"], "nearest_atoms_of_the_slab": ["Si 0.00 0.00 0.00", "O -0.75 1.49 0.51", "O 0.90 -1.40 -0.52", "O 0.97 0.98 -0.98", "O 2.58 4.70 1.45", "H 3.43 4.94 1.84", "O -1.54 -0.82 0.14", "O 5.24 -2.98 0.47", "O 2.85 -4.75 0.95", "O 5.62 -0.89 -1.13", "O 3.04 -3.04 -0.94", "O -1.82 3.78 0.80", "Si 6.41 -2.10 -0.37", "Si -2.10 2.28 0.18", "Si 3.99 -3.97 -0.02", "Si 2.08 -1.85 -1.52", "O 0.32 5.62 0.68", "O 7.65 -1.38 0.50", "O 3.12 -0.67 -1.94"]}}, "orbital_levels_from_the_vacuum_eV": {"about": "A thin slab's edges differ from a thick crystal's, and may be those of either face. An empty level within 1.2 eV of the vacuum is left out.", "r²SCAN+rVV10": {"clean_slab_over_the_whole_zone": {"highest_filled": -8.0, "lowest_empty": -2.19}, "free_adsorbate": {"highest_filled": -5.29}, "with_the_adsorbate_on_the_mesh": {"highest_filled": -6.66, "lowest_empty": -2.94, "shares_of_those_on_the_adsorbate": [0.02, 0.87]}}, "HSE06": {"clean_slab_over_the_whole_zone": {"highest_filled": -8.93, "lowest_empty": -2.01}, "free_adsorbate": {"highest_filled": -5.79}, "with_the_adsorbate_on_the_mesh": {"highest_filled": -7.51, "lowest_empty": -2.57, "shares_of_those_on_the_adsorbate": [0.07, 0.87]}}}, "runs_below": "They are those on the slab with its adsorbate, and any that ran out of memory. The references' had like inputs, and are left out with their warnings. The first steps were stopped after six on purpose, which the DFT code can call a failure.", "run_times": ["relaxations with a learned potential, and not DFT (105 atoms): 22 s on one shared H100.", "search for poses with the learned potential PET-MAD-S 1.6.0 and D3 (105 atoms): 1,592 s on 16 vCPUs (AMD EPYC).", "r²SCAN+rVV10 first steps from several poses in the DFT code, 3 runs (105 atoms): 229 to 626 s each on 8 vCPUs (Intel Xeon).", "r²SCAN+rVV10 relaxation, 4 runs (105 atoms): 94 to 374 s each on 8 vCPUs (AMD EPYC, Intel Xeon).", "r²SCAN+rVV10 single point, 4 runs (105 atoms): 74 to 401 s each on 8 vCPUs (AMD EPYC, Intel Xeon).", "rev-vdW-DF2 and RPBE single points (105 atoms): 41 s on 8 vCPUs (AMD EPYC).", "HSE06 single point (105 atoms): 253 s on 8 vCPUs (AMD EPYC).", "run in the DFT code that needed more memory: 389 s on 8 vCPUs (AMD EPYC).", "ωB97M-V single point (105 atoms): 886 s on 16 vCPUs (Intel Xeon)."]}